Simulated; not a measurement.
{"formula": "LaNiC2", "space_group": "Amm2", "property": "relaxed structure and ground state", "method": {"name": "optB86b-vdW", "program": "VASP 6.6.1", "in_general": "The crystal is relaxed with density functional theory in VASP, a plane-wave PAW code, using optB86b-vdW, a nonlocal van der Waals functional, with spin. DFT starts from a learned potential's guess (PET-MAD or PET-OMat) where that lies near the starting structure, and from the starting structure too where the guess goes far. A few collinear magnetic orders are tried wherever a moment survives, and the relaxation keeps the starting symmetry unless such an order lowers it. All this is at 0 K, for perfectly ordered crystals, without zero-point energy, spin–orbit coupling or a Hubbard U. VASP gives the energies, forces and stresses, and our own optimiser moves the atoms and the cell, with the stress corrected for the finite cutoff."}, "values": {"volume_Å3_per_atom": 13.77, "density_g_per_cm3": 6.68, "formation_energy_eV_per_atom": -0.324, "band_gap_eV": 0.0, "magnetic_order": "none"}, "structure": {"cell": {"a": 3.96, "b": 4.549, "c": 6.113}, "sites": [["La", "2a", 0, 0, 0], ["Ni", "2b", 0.5, 0, 0.3879], ["C", "4e", 0.5, 0.15, 0.6983]], "relaxed_in": "optB86b-vdW", "starting_structure": "a calculated one from the Materials Project", "before_relaxation": {"space_group": "Amm2", "cell": {"a": 3.997, "b": 4.539, "c": 6.119}, "sites": [["La", "2a", 0, 0, 0], ["Ni", "2b", 0.5, 0, 0.389], ["C", "4e", 0.5, 0.1496, 0.6991]]}}, "notes_on_the_results": {"notes": ["Relaxed LaNiC₂: space group Amm2, 4 atoms in the primitive cell, 13.77 Å³ per atom, 6.68 g/cm³", "Neighbours: La has 8 C (4 at 2.79 and 4 at 2.82 Å), 6 Ni at 3.09 Å and 4 La at 3.81 Å. Ni has 4 C (2 at 1.97 and 2 at 2.02 Å) and 6 La at 3.09 Å. C has 1 C at 1.36 Å, 2 Ni at 1.97 and 2.02 Å and 4 La (2 at 2.79 and 2 at 2.82 Å). The shortest Ni–Ni distance is 3.81 Å.", "Formation energy: −0.324 eV per atom, from double hcp La (space group P6_3/mmc), ferromagnetic fcc Ni (space group Fm-3m) and graphite (space group P6_3/mmc).", "Magnetism: no moments. No lower state came from starting with parallel or opposed spins.", "Band gap (optB86b-vdW): none, so it is a metal. The density of states at the Fermi level, averaged over about 0.1 eV, is 0.55 per eV per atom."]}, "run_times": {"this_calculation": ["VASP, optB86b-vdW single point, 11 runs (light settings): from 28 s (4 atoms, 392 k-points) to 2.9 min (8 atoms, 240 k-points, spin-polarised) on 16 vCPUs, summing to 15 min.", "The learned potential PET-OMat, finite-difference Hessian to precondition DFT's relaxation, 2 runs (4 atoms): 9 s each on 4 vCPUs (AMD EPYC).", "VASP, optB86b-vdW relaxation, 2 runs (4 atoms, 3 steps): 2.5 min (384 k-points) and 7.7 min (2,016 k-points) on 16 vCPUs (AMD EPYC).", "VASP, optB86b-vdW single point with band energies (4 atoms, 800 k-points, bands at 312 k-points): 85 s on 16 vCPUs (AMD EPYC).", "Together these used 7.1 vCPU-hours."]}}